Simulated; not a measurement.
{"formula": "HgZnS2", "space_group": "Cm", "property": "point defect", "of": {"defect": "Li on Hg's site", "site": ["Hg", "2a", 0, 0, 0]}, "method": {"name": "r²SCAN supercell at one k-point, searched from several starting structures in PBEsol, corrected for its size, and set against HSE06's band edges", "program": "VASP 6.6.1, with our DFT code for the band edges and the permittivity, and pydefect 0.10.1 for the correction", "known_error": "Twenty-four acceptors' levels were 0.26 eV from measured ones on average, and mostly too deep; formation energies were 0.5 eV off for Schottky and Frenkel pairs, nearly all in halides, and a like calculation of neutral oxygen vacancies was 0.8 eV off."}, "notes": ["Charges from +1 to −1 were calculated, in a supercell of 48 atoms whose images lie 10.6 Å apart. There, at one mean-value k-point, away from Γ, VASP relaxed eleven defect structures with PBEsol, and then, with r²SCAN, the best at each charge that the defect held. A relaxation stops, often at its first step in the second functional, once it is predicted to gain under 4 meV more in the first or 8 meV in the second, and that gain is counted. One that runs out of steps may have up to 50 meV left. The size correction (after Kumagai and Oba) uses a static permittivity of 12.5 to 16.0 by axis. Of two sites it is on the one that is lowest at a charge of −1, by 0.00 eV in PBEsol. Its other charges were started only there, and on another site its levels may differ."], "caution": "Some of these results are doubtful; see the notes after them.", "structure": {"cell": {"a": 13.21, "b": 3.96, "c": 6.98, "beta": 99.4}, "sites": [["Hg", "2a", 0, 0, 0], ["Hg", "2a", 0.2428, 0, 0.7271], ["Zn", "2a", 0.4916, 0, 0.4785], ["Zn", "2a", 0.7483, 0, 0.2392], ["S", "2a", 0.1968, 0, 0.0686], ["S", "2a", 0.4386, 0, 0.7799], ["S", "2a", 0.6703, 0, 0.5165], ["S", "2a", 0.9279, 0, 0.317]], "relaxed_in": "r²SCAN", "starting_structure": "a calculated one from the Alexandria database"}, "values": {"host_band_gap_eV": 1.52, "stable_charges": [1, -1], "transition_levels": [{"charges": "+1/-1", "above_valence_band_eV": 0.17, "below_conduction_band_eV": 1.35}], "formation_energy_with_fermi_level_at_valence_band_top_eV": {"+1": 0.51, "-1": 0.85}, "formation_energy_with_fermi_level_in_mid_gap_eV": 0.09, "growth_for_these_energies": {"favours_the_defect": "most", "chemical_potentials_from_elements_at_0_K_eV": {"Li": -2.27, "Hg": -0.48}, "in_equilibrium_with": ["the phases into which the crystal would decompose, in its place", "elemental S", "solid HgS from the Materials Project", "solid Li₂S from the Materials Project"]}}, "ground_state": {"method": "r²SCAN", "program": "our DFT code", "energy_above_hull_meV_per_atom": 29, "magnetic_order": "none"}, "notes_on_the_results": {"notes": ["Aligned by the mean electrostatic potential, HSE06's valence-band top lies 0.38 eV below r²SCAN's, and its conduction-band bottom 0.24 eV above r²SCAN's, whose gap is 0.90 eV with the supercell's settings. These values leave out spin–orbit coupling, which hardly changes the ground state's gap. Unless it is said below, a deep level stays put while those edges move, so its depth changes by that edge's shift.", "The level (+1/−1) takes more than one electron at once (negative U), and there the charge 0 lies 0.14 eV higher by a hydrogen-like estimate.", "At a charge of −1, it has 4 S at 2.44 Å, where Hg had 4 S at 2.56 Å. At a charge of +1, it has 4 S at 2.34 to 2.45 Å, where Hg had 4 S at 2.56 Å, and lies 0.4 Å off the site, and 2 S atoms have moved 0.9 to 1.0 Å off their sites, and two S have formed a bond of 2.10 Å.", "These energies put the crystal 29 meV per atom above its competing phases of other formulas, which is within the functional's error, so it is taken as level with them, which narrows the chemical potentials' range or fixes them.", "With the Fermi level less than 0.67 eV below the conduction-band bottom its energy is below zero, so it would form until it had pushed the Fermi level back.", "The level (+1/−1) lies inside r²SCAN's own valence band, and would leave the gap if it moved with that edge to HSE06's. This Li has no valence electron left to give once the defect's charge is −1, so at +1 the further holes are on the host's atoms. Only the nearest neighbours are listed, so longer bonds may be left out.", "The remaining notes are on the crystal's structure and ground state.", "Without spin–orbit coupling, a narrow gap in r²SCAN of a compound of Sb, Te, Hg or Tl can be too wide as well as too narrow."]}, "run_times": {"this_property": ["Our DFT code, r²SCAN single point (8 atoms, 60 k-points): 12 s on 4 vCPUs (Intel Xeon).", "Our DFT code, HSE06 single point (8 atoms, 80 k-points): 56 s on 16 vCPUs (Intel Xeon).", "Our DFT code, r²SCAN single point with band energies (8 atoms, 135 k-points, bands at 4 k-points): 21 s on 4 vCPUs (Intel Xeon).", "Our DFT code, r²SCAN DFPT Γ-point phonons, permittivity and Born charges with their ground state (8 atoms, 128 k-points, further k-points of its own for the field's response): 67 s on 16 vCPUs (AMD EPYC).", "pydefect, finite-size charge corrections, 10 runs: 2 to 3 s each on 4 vCPUs, summing to 24 s.", "Its runs, timed or not, include those on the perfect crystal, and any on an element, but not those behind its hull of competing phases."]}}